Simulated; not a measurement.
{"formula": "CoI2", "space_group": "P-3m1", "property": "relaxed structure and ground state", "method": {"name": "PBE", "program": "dft", "in_general": "The crystal is relaxed with density functional theory in a plane-wave PAW code, using PBE, a GGA functional, with spin. DFT starts from a learned potential's guess (PET-MAD or PET-OMat) where that lies near the starting structure, and from the starting structure too where the guess goes far. A few collinear magnetic orders are tried wherever a moment survives, and the relaxation keeps the starting symmetry unless such an order lowers it. All this is at 0 K, for perfectly ordered crystals, without zero-point energy, spin–orbit coupling, a Hubbard U or long-range dispersion forces.", "caveats": ["The ground state's runs didn't search the filling of the open d or f shell, so a state of lower energy, perhaps with a gap, may have been missed."]}, "caution": "Some of these results are doubtful; see the notes after them.", "structure": {"cell": {"a": 3.889, "c": 7.382}, "sites": [["Co", "1a", 0, 0, 0], ["I", "2d", "1/3", "2/3", 0.198]], "relaxed_in": "PBE", "starting_structure": "a calculated one from the Materials Project", "before_relaxation": {"space_group": "P-3m1", "cell": {"a": 3.892, "c": 6.634}, "sites": [["Co", "1a", 0, 0, 0], ["I", "2d", "1/3", "2/3", 0.2228]]}}, "values": {"volume_Å3_per_atom": 32.23, "density_g_per_cm3": 5.37, "formation_energy_eV_per_atom": -0.011, "band_gap_eV": 0.0, "magnetic_order": "antiferromagnetic", "net_spin_moment_μB_per_formula_unit": 0.0, "largest_atomic_spin_moment_μB": 1.23}, "measured": ["Measured at an unlisted temperature: a = 3.960 Å and c = 6.650 Å (Wyckoff, Crystal Structures, volume 1, 1963; COD 9009100). The relaxed volume is 7.1% larger. Only the cell is compared, since that entry's coordinates are uncertain."], "notes_on_the_results": {"notes": ["Relaxed CoI₂: space group P-3m1, 3 atoms in the primitive cell, 32.23 Å³ per atom, 5.37 g/cm³", "Neighbours: Co has 6 I at 2.68 Å [CoI₆ octahedron, angles 87 to 93°]. I has 3 Co at 2.68 Å. The shortest Co–Co distance is 3.89 Å.", "The strongest bonds, judged by their lengths, form layers, and the shortest contact between those is I–I at 4.99 Å.", "Formation energy: −0.011 eV per atom, from ferromagnetic hcp Co (space group P6_3/mmc) and solid I₂ (space group Cmce).", "Magnetism: undecided, since the states that were compared may fill their orbitals differently. The results here are for the one that ends lowest, which is antiferromagnetic, with no net moment. Spins are opposed in 2/3 of the Co–Co pairs at 3.89 Å. The spins form alternating (011) layers, 3.1 Å apart. The moments within atomic spheres, whose radii are about 0.4 of each atom's shortest bond and so grow with it, are Co ±1.23 μB.", "This is the lowest state found from 22 collinear starts. On the structure relaxed from parallel spins, rougher runs with fewer k-points give the states these energies in meV per Co, by the share of Co–Co pairs that are opposed: this order (2/3 at 3.87 Å, 2/3 at 6.71 Å and all at 7.21 Å), −23; 2/3 at 3.87 Å, 2/3 at 6.71 Å and none at 7.21 Å, −21; parallel (0.9 μB on Co), 0; none at 3.87 Å, none at 6.71 Å and all at 7.21 Å (0.9 μB on Co), +6.1. With each relaxed and with the full k-points, this state lies 24 meV per Co below parallel spins. The list leaves out further states, from +17.0 up.", "This order drops a symmetry axis through the Co ions, whose partly filled d level can then take a filling of its orbitals that parallel spins may have missed. So its difference from parallel spins may not be a coupling of the spins and isn't counted as one, and the order is in doubt.", "This order strains the crystal by up to 1.4% and shifts atoms by up to 0.03 Å, which is averaged out in the structure above.", "Band gap (PBE): none, so it is a metal. The density of states at the Fermi level, averaged over about 0.1 eV, is 1.18 per eV per atom."], "on_the_method": {"caveats": ["This order drops a symmetry axis through the Co ions, whose partly filled d level can then take a filling of its orbitals that parallel spins may have missed. So its difference from parallel spins may not be a coupling of the spins and isn't counted as one, and the order is in doubt."]}}, "run_times": {"this_calculation": ["PBE single point, 29 runs: from 2 s (3 atoms, 243 k-points, light settings) to 47 s (12 atoms, 64 k-points, spin-polarised, light settings) on 4 vCPUs, summing to 5.8 min.", "PBE single point (6 atoms, 144 k-points, spin-polarised, light settings): 37 s on 16 vCPUs (Intel Xeon).", "PBE relaxation, 2 runs (3 atoms, spin-polarised): 30 s (450 k-points, 7 steps) and 69 s (576 k-points, 14 steps) on 4 vCPUs (AMD EPYC).", "PBE relaxation, 7 runs (spin-polarised): from 28 s (6 atoms, 192 k-points, 4 steps) to 3.9 min (6 atoms, 168 k-points, 29 steps) on 16 vCPUs, summing to 16 min.", "PBE single point with band energies (6 atoms, 450 k-points, bands at 296 k-points, spin-polarised): 20 s on 16 vCPUs (AMD EPYC).", "Together these used 5.0 vCPU-hours."]}}